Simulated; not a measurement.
{"title": "SiH₂ leaving (*Ge)SiH₃, on Ge(111), with one H on each top Ge atom", "sort": "elimination of a divalent product", "process": "chemical etching, by neutral molecules or atoms in a vacuum, with no ions, light or solvent", "equation": "(*Ge)SiH₃ → *GeH + SiH₂(g)", "notation": "A star marks an atom that is bound to the rest of the solid, a dot a dangling bond, and (g) one molecule or atom in the gas.", "surface": "Ge(111), with one H on each top Ge atom. In place of one H, a further Si atom with H, H and H was bound to the surface.", "series": [{"series": "A surface atom hands back one end group and leaves with two (the surface: Ge(111), with one H on each top Ge atom; the site: 1; the atom's bonds to the solid: 1; the added atom: Si; the group that moves: H)", "what_changes": "the atom's end groups", "here": "H₃"}], "method": {"slab": "The slab was cut from the bulk crystal, with 3 bilayers and an H-capped back. The lowest bilayer and its H are held. For this record DFT relaxed all but the 27 held atoms of the slab's 75 (Ge₅₄SiH₂₀), in a periodic cell of 12.00 by 12.00 Å at 120° (1.25 nm²) that is 25 Å high. The cell's sides and the held atoms' places were set beforehand, with our DFT code, another plane-wave PAW code.", "dft": "Plane-wave PAW DFT in VASP 6.6.1, with a cutoff of 500 eV, a 2×2 mesh of k-points shifted from Γ by 0.5 and 0.5 of a step, Gaussian smearing of 0.01 eV and a dipole correction. Each gas is one molecule in a box, at the same cutoff. The PAW datasets are VASP's Ge_GW, Ge_d, H_GW and Si, whose projectors are applied in real space on slabs. Of an element's two, the one with the d shell as valence is for its atoms in the bonds that the search named, those that leave, those bound to N, O or F before the step, and a gas's. Structures were converged on r²SCAN+rVV10's own forces, to 0.03 eV/Å unless a doubt says otherwise, by our optimiser, in which a learned potential only chooses the next point. Each energy is then a single point from a fresh start, with its total moment held at a whole number. Where a closed shell on a slab had orbitals that polarise easily, or a narrow gap, a start with opposed moments was tried too, and a triplet if that won, if the gap was narrow or, in r²SCAN+rVV10, if one atom had filled and empty levels close together. A molecule with a small gap was tried at other total moments. Other methods began from r²SCAN+rVV10's moments, and on a slab kept an open shell's total. The lowest state is given, and that search can miss a lower one. The values in HSE06-D3(BJ), rev-vdW-DF2 and RPBE are such single points on r²SCAN+rVV10's structures, and not those methods' own minima or saddles. RPBE has no dispersion term, so can put a state that dispersion binds, as it does a large adsorbed molecule, far too high. Short launches in RPBE start each run, seed its spins, and print the charges of r²SCAN+rVV10's orbitals, which they then hold still. Their energies and forces, of which VASP can warn, aren't used. HSE06's exact exchange is on VASP's coarser grid (PRECFOCK = Fast), which by an estimate puts about 1% of such cases off by 0.02 to 0.05 eV, or over 10% of a small value.", "search": "Paths were searched with the potential PET-MAD (PET-MAD-S 1.6, learned from r²SCAN without spin), with D3(BJ) added. From 3 choices of reacting atoms it relaxed 80 poses with the bonds half made, tried to climb from 11 of them to saddles, and drove the bonds from 10 other starts, and found 7 paths, repeats included. 2 of the lowest paths were then tried in DFT. The record gives the lowest, preferring those without side reactions. A lower path, or another reaction altogether, may exist. Beside those counts, a second search from 31 new starts, with another learned potential, offered DFT one further path. The lowest product was also sought by a second search, from new starts.", "clusters": "A value “on a cluster” is the slab's in HSE06-D3(BJ), plus the named method's less HSE06-D3(BJ)'s on H12Ge4Si, which is cut from each structure around the reacting atoms, with H on its 9 cut bonds. A gas is its own cluster. Those runs are PySCF's, all-electron and scalar-relativistic (X2C), with density fitting and no counterpoise correction. The functionals are in x2c-TZVPPall with added diffuse functions, and the VV10 and rVV10 terms are evaluated on densities that were converged without them. CCSD(T) is on restricted Hartree–Fock orbitals in x2c-TZVPPall, with a frozen core, and without the empty natural orbitals that MP2 and HSE06 hardly fill. MP2 adds those orbitals and the step to x2c-QZVPPall with diffuse functions, without extrapolating. Whatever the cluster leaves out, such as most of a molecule's binding by dispersion, stays the hybrid's. As a test of the cut, the change from r²SCAN+rVV10 to HSE06-D3(BJ) in the reaction energy differs by 0.08 eV between cluster and slab, or 2% of that value. In six steps of deposition, ωB97M-V's values on a cluster lay a mean 0.07 eV (6%) from its values on the whole slab in our DFT code, mostly binding more, and 0.19 eV (25%) for one adsorption.", "zero_point_terms": "They are harmonic, from the vibrations of 8 atoms at and around the reacting bonds, with all the others held. DFT's are from central differences of 0.03 Å, which soften the turning of an X–H, so that a free H₂'s or HF's reads up to about 200i cm⁻¹. "}, "known_errors": ["Against seven measured activation energies of eliminations from silanes, halodisilanes and germanes in the gas, r²SCAN+rVV10 with zero-point terms was off by 0.18 eV on average (8%), and missed our mark on the changes between like reactions (0.28 eV off, or about 100% of their mean size). On those molecules ωB97M-V (7%) and CCSD(T) (5%) met our marks. Taking SiF₂, SiCl₂, GeCl₂ or GeBr₂ out of a whole dimer on a perfect (100) terrace needed about twice the energy that their measured desorption temperatures imply (2.1 eV or 93% more, for an assumed prefactor of 10¹⁴ per second), which missed our mark, so a real face probably loses them by another route. These checks, and any counts of repeated searches, are from calculations in our DFT code, another code. The quickest 26 of 28 steps that were searched afresh in both codes had the same sort of outcome, though in one a search found only a part of the path. Their r²SCAN+rVV10 barriers and other energies differed by a mean 0.018 eV (under 2%), and by at most 0.05 eV but for two reaction energies (0.13 and 0.28 eV), whose searches probably found different products. The other 2 weren't compared.", "In a random 44 steps with a whole barrier, a harder search from another seed moved that by a mean 0.04 eV (3%), and lowered no highest saddle by over 0.05 eV, but in two it found only a barrier 0.3 or 0.5 eV (5 or 48%) higher. Of eight with a partial or stray path, it lowered one by 1.05 eV (75% of those barriers' mean). Of 11 with no barrier, it gave a saddle in one. ", "Energies are electronic ones, extrapolated to no smearing, with no zero-point, thermal or entropy terms and no spin–orbit coupling. They hold for this slab and coverage, and the slab's size wasn't varied for this case."], "doubts": ["Some of these results are doubtful; see the notes after them."], "reacting_bonds": {"mechanism_searched": "The reacting Si atom hands H to the Ge atom below it, and leaves.", "site_and_mechanism": "directly", "bonds_to_form": ["Ge46–H75"], "bonds_to_break": ["Si72–H75", "Si72–Ge46"]}, "outcome": "No saddle was found. The atoms were dragged into the product's bonding, and fell out of it when they were let go. So as far as it was followed, the step needs only the rise to the products apart. The rest of the way to the gas wasn't calculated.", "values": [{"quantity": "rise with no saddle", "definition": "The energy of the products apart less that of the surface before the step. r²SCAN+rVV10 found no saddle on the way. The other methods didn't test for one.", "eV": {"r²SCAN+rVV10": 3.15, "CCSD(T) on a cluster": 2.96, "HSE06-D3(BJ)": 3.17, "rev-vdW-DF2": 2.91, "RPBE": 2.57, "ωB97M-V on a cluster": 2.9}, "agreement": "The slab's 3 methods with dispersion span 0.26 eV, or 8% of r²SCAN+rVV10's value.", "zero_point_term_to_add_eV": {"r²SCAN+rVV10": -0.16}}, {"quantity": "reaction energy", "definition": "The energy of the products apart less that of the surface before the step. It's negative where the step releases energy. The surface after was relaxed from this path's end, and may not be in its lowest form.", "eV": {"r²SCAN+rVV10": 3.15, "CCSD(T) on a cluster": 2.96, "HSE06-D3(BJ)": 3.17, "rev-vdW-DF2": 2.91, "RPBE": 2.57, "ωB97M-V on a cluster": 2.9}, "agreement": "The slab's 3 methods with dispersion agree on the sign, and span 0.26 eV, or 8% of r²SCAN+rVV10's value. RPBE, without dispersion, has the same sign as r²SCAN+rVV10.", "zero_point_term_to_add_eV": {"r²SCAN+rVV10": -0.16}}], "notes": ["A separate search over sites and conformers found no product of this equation alone that lies more than 0.05 eV below this path's."], "states": {"about": "All of these are r²SCAN+rVV10's, unless a key names another method. An atom's number is its place in the cell, and a bonded neighbour is any atom within about 1.3 times the sum of the covalent radii, which at a saddle can be a mere contact. Energies count from the surface before the step, with any arriving gas far away. Stiff vibrations are the harmonic ones above 1300 cm⁻¹, of the atoms around the reacting bonds alone. A slab's gap and edges are those of the whole thin slab at its k-points, surface states and underside included, so they aren't the material's own. Those points omit Γ, so they can overstate even the slab's gap, and serve only to compare states. Where a molecule has no bound empty level, its LUMO is a state of its box. The dipole is the whole cell's, and is positive where its positive end is on top. Bader's charges are left out where their basins were doubtful, and on a slab with covalent bonds between like atoms, where their signs can mislead. Hirshfeld's are on another scale, and are usually several times smaller. ", "in_order": [{"state": "the surface before the step", "is": "a minimum", "energy_eV": 0.0, "lengths_Å": {"Ge46–H75": 3.2, "Si72–H75": 1.48, "Si72–Ge46": 2.38}, "stiff_vibrations_per_cm": [2200, 2216, 2217], "bonded_neighbours_Å": {"Ge46": "Si72 2.38, Ge39 2.44, Ge40 2.44, Ge37 2.44", "Si72": "H73 1.48, H75 1.48, H74 1.48, Ge46 2.38", "H75": "Si72 1.48"}, "hirshfeld_charges_e": {"Ge46": 0.0, "Si72": 0.21, "H75": -0.07}, "gap_eV": {"r²SCAN+rVV10": 1.49, "HSE06-D3(BJ)": 1.82}, "band_edges_from_the_vacuum_eV": {"r²SCAN+rVV10": {"highest_filled": -4.67, "lowest_empty": -3.19}, "HSE06-D3(BJ)": {"highest_filled": -4.86, "lowest_empty": -3.05}}, "dipole_e_Å": 0.01}, {"state": "the path's start", "is": "a minimum", "energy_eV": 0.01, "lengths_Å": {"Ge46–H75": 3.2, "Si72–H75": 1.48, "Si72–Ge46": 2.38}}, {"state": "the path's end", "is": "no minimum, but the point to which the atoms were dragged", "energy_eV": 2.98, "lengths_Å": {"Ge46–H75": 1.57, "Si72–H75": 2.92, "Si72–Ge46": 4.44}}, {"state": "the surface after the step", "is": "a minimum", "lengths_Å": {"Ge46–H75": 1.54}, "stiff_vibrations_per_cm": [2043], "bonded_neighbours_Å": {"Ge46": "H75 1.54, Ge39 2.44, Ge40 2.44, Ge37 2.44", "H75": "Ge46 1.54"}, "hirshfeld_charges_e": {"Ge46": 0.05, "H75": -0.06}, "gap_eV": {"r²SCAN+rVV10": 1.49, "HSE06-D3(BJ)": 1.82}, "band_edges_from_the_vacuum_eV": {"r²SCAN+rVV10": {"highest_filled": -4.69, "lowest_empty": -3.2}, "HSE06-D3(BJ)": {"highest_filled": -4.87, "lowest_empty": -3.05}}, "dipole_e_Å": 0.0}, {"state": "the leaving gas", "is": "a molecule of SiH₂", "stiff_vibrations_per_cm": [2036, 2038], "bonded_neighbours_Å": {"Si72": "H73 1.52, H74 1.52"}, "hirshfeld_charges_e": {"Si72": 0.22}, "homo_lumo_gap_eV": {"r²SCAN+rVV10": 2.23, "HSE06-D3(BJ)": 3.01}}]}, "structures": {"about": "Positions in Å of the reacting groups and the atoms that hold them, with the vacuum along +z. The minima and saddles are r²SCAN+rVV10's. The slab is periodic in its plane, so two bonded atoms may be printed a cell apart.", "the path's start": "Ge37 2.01 8.07 14.05; Ge39 4.00 4.62 14.05; Ge40 6.00 8.07 14.06; Ge46 4.01 6.92 14.87; Si72 4.01 6.92 17.25; H73 4.90 5.84 17.75; H74 4.50 8.22 17.76; H75 2.63 6.69 17.76", "the surface after the step": "Ge37 2.01 8.08 14.06; Ge39 4.00 4.62 14.06; Ge40 6.00 8.08 14.06; Ge46 4.01 6.93 14.84; H75 4.01 6.92 16.39"}, "notes_on_the_results": {"doubts": ["Another proposed path, which might be lower, came to nothing in DFT. What was to leave only moved into another bond."]}, "run_times": ["relaxations with the learned potential PET-MAD and D3(BJ) (75 atoms): 42 s on 8 vCPUs (AMD EPYC).", "search for the step's paths with the learned potential PET-MAD and D3(BJ) (75 atoms): 999 s on 16 vCPUs (AMD EPYC).", "starts for a second search with the learned potential PET-MAD and D3(BJ) (75 atoms): 340 s on 8 vCPUs (AMD EPYC).", "searches for saddles and their ends with a learned potential, and not DFT (75 atoms): 68 s on one shared H100.", "single points on a second search's paths with the learned potential PET-MAD and D3(BJ) (75 atoms): 26 s on 4 vCPUs (AMD EPYC).", "search for the lowest product with the learned potential PET-MAD and D3(BJ) (75 atoms): 109 s on 16 vCPUs (AMD EPYC).", "first guesses at the step's saddles with the learned potential PET-MAD and D3(BJ) (75 atoms): 248 s on 16 vCPUs (AMD EPYC).", "relaxations with a learned potential, and not DFT (72 atoms): 8 s on one shared H100.", "checks of the proposed structures with the learned potential PET-MAD and D3(BJ) (75 atoms): 13 s on 8 vCPUs (AMD EPYC).", "single points of a molecule or a capped cluster in HSE06-D3(BJ), ωB97M-V, r²SCAN+rVV10, in a triple-zeta basis, in PySCF, 3 runs (3 to 17 atoms): 10 to 123 s each on 8 vCPUs (Intel Xeon).", "CCSD(T) of a molecule or a capped cluster in a triple-zeta basis, with MP2 in a quadruple-zeta one, in PySCF, 2 runs (14 to 17 atoms): 204 to 648 s each on 16 vCPUs (AMD EPYC).", "CCSD(T) of a molecule or a capped cluster in a triple-zeta basis, with MP2 in a quadruple-zeta one, in PySCF (3 atoms): 7 s on 8 vCPUs (Intel Xeon)."]}